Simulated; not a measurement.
{"formula": "MgCuAs", "space_group": "P4/nmm", "property": "Seebeck coefficient against doping and temperature", "of": {"carriers": "holes"}, "method": {"name": "Boltzmann equation at a constant relaxation time, on HSE06's bands with spin–orbit coupling, as our own script fitted them to its levels and r²SCAN's", "program": "The DFT code and BoltzTraP2 26.3.1", "known_error": "In our tests on five undoped semimetals at 300 K, it had the wrong sign in two, and missed the measured coefficients by 8 to 79 μV/K, while it gave another, Fe₂VAl, a false gap of about 1 eV. In later tests with the DFT code on ScAs and WSi₂, whose bands overlap by over 1 eV, it had the right signs, and missed their small coefficients by up to 7 μV/K. In our tests on 16 doped crystals with gaps under 1 eV in r²SCAN, it missed 66 measured coefficients by 20 μV/K in the median, and nine in ten by under 70."}, "notes": ["BoltzTraP2 interpolated the bands from 330 k-points that symmetry leaves distinct, and misses further points near the edges by about 1 meV.", "The undoped values hang on the gap, and the coefficient above all on the assumption that electrons and holes have the same relaxation time.", "Each mass is that of one parabolic band with as many holes and the same conductivity or Seebeck coefficient. Those are of the holes alone, and count the undoped crystal's own among them.", "The values without an axis are for grains of all orientations side by side.", "While one sign of carrier conducts, the coefficient depends on how the relaxation time changes with energy, and not on its length. The second set of values has scattering in proportion to the density of states, which in doped crystals missed measurements by more, nearly always falling short, and sometimes had the wrong sign.", "The highest power factor is sought among the dopings of 10¹⁷ to 10²¹ per cm³ that give the coefficient the carriers' own sign, and leave the Fermi level within 0.5 eV of the gap.", "Doping only moves the Fermi level in the static crystal's bands, which is crude at 10²¹ per cm³. Phonon drag and polarons are left out, and whether the crystal can be so doped or so heated isn't calculated.", "The remaining notes are on the crystal's structure and ground state.", "A real form can lie above another if it is made at high pressure or temperature. DFT can also misrank two forms, as r²SCAN puts rutile above anatase, and hcp Co above bcc."], "caution": "The crystal's structure or ground state is in some doubt; see the notes after the results.", "values": {"net_doping_per_cm3": [1e+18, 1e+19, 1e+20, 1e+21], "seebeck_coefficient_microvolt_per_K": {"300 K": [345, 236, 96, 22], "600 K": [123, 237, 163, 46], "900 K": [79, 124, 193, 70]}, "seebeck_coefficient_with_scattering_by_density_of_states_microvolt_per_K": {"300 K": [180, 58, 51, 0], "600 K": [104, 133, 89, 5], "900 K": [53, 76, 111, 15]}, "seebeck_coefficient_by_axis_microvolt_per_K": {"a": {"300 K": [352, 233, 96, 23], "600 K": [178, 259, 163, 46], "900 K": [123, 162, 197, 71]}, "c": {"300 K": [310, 248, 96, 19], "600 K": [-32, 152, 162, 43], "900 K": [-43, 8, 176, 69]}}, "conductivity_over_relaxation_time_1e18_per_ohm_m_s": {"300 K": [0.17, 1.4, 12, 80], "600 K": [1.1, 1.7, 11, 78], "900 K": [3.7, 4.0, 11, 74]}, "conductivity_over_relaxation_time_by_axis_1e18_per_ohm_m_s": {"a": {"300 K": [0.21, 1.7, 15, 99], "600 K": [1.3, 2.0, 14, 96], "900 K": [4.1, 4.5, 13, 91]}, "c": {"300 K": [0.086, 0.72, 6.7, 43], "600 K": [0.91, 1.1, 6.2, 42], "900 K": [3.0, 2.9, 6.2, 40]}}, "undoped_seebeck_coefficient_microvolt_per_K": {"300 K": 147, "600 K": 99, "900 K": 73}, "undoped_seebeck_coefficient_with_scattering_by_density_of_states_microvolt_per_K": {"300 K": 236, "600 K": 95, "900 K": 50}, "undoped_seebeck_coefficient_by_axis_microvolt_per_K": {"a": {"300 K": 236, "600 K": 158, "900 K": 118}, "c": {"300 K": -112, "600 K": -57, "900 K": -48}}, "undoped_conductivity_over_relaxation_time_1e18_per_ohm_m_s": {"300 K": 0.069, "600 K": 1.1, "900 K": 3.7}, "undoped_conductivity_over_relaxation_time_by_axis_1e18_per_ohm_m_s": {"a": {"300 K": 0.077, "600 K": 1.2, "900 K": 4.0}, "c": {"300 K": 0.053, "600 K": 0.92, "900 K": 3.0}}, "undoped_carriers_of_each_sign_per_cm3": {"300 K": 3e+17, "600 K": 5.7e+18, "900 K": 2.1e+19}, "fermi_level_below_the_valence_band_top_eV": {"300 K": [-0.02, 0.05, 0.15, 0.45], "600 K": [-0.05, -0.01, 0.13, 0.44], "900 K": [-0.06, -0.04, 0.09, 0.43]}, "conductivity_mass_in_electron_masses": {"300 K": [0.18, 0.21, 0.23, 0.35], "600 K": [0.23, 0.23, 0.25, 0.36], "900 K": [0.26, 0.26, 0.27, 0.38]}, "seebeck_mass_in_electron_masses": {"300 K": [0.43, 0.6, 0.73, 0.74], "600 K": [0.69, 0.7, 0.75, 0.77], "900 K": [0.74, 0.74, 0.76, 0.81]}, "highest_power_factor_over_relaxation_time_1e10_W_per_m_K2_s": {"300 K": 12, "600 K": 30, "900 K": 50}, "doping_at_that_power_factor_per_cm3": {"300 K": 5e+19, "600 K": 1e+20, "900 K": 3e+20}, "seebeck_coefficient_at_that_power_factor_microvolt_per_K": {"300 K": 131, "600 K": 140, "900 K": 138}, "gap_of_these_bands_eV": 0.16}, "structure": {"origin_choice": 2, "cell": {"a": 3.961, "c": 6.266}, "sites": [["Mg", "2c", 0.25, 0.25, 0.3209], ["Cu", "2a", 0.75, 0.25, 0], ["As", "2c", 0.25, 0.25, 0.7466]], "relaxed_in": "r²SCAN", "starting_structure": "a calculated one from the Materials Project"}, "ground_state": {"method": "r²SCAN", "program": "dft", "energy_above_hull_meV_per_atom": 22, "magnetic_order": "none"}, "notes_on_the_results": {"notes": ["The bands are r²SCAN's, corrected by a fit to HSE06's own levels at 54 k-points. Near the edges the fit misses a point that is left out of it by about 9 meV, on average.", "The bands have a gap of 0.16 eV, against a gap of 0.06 eV in r²SCAN with spin–orbit coupling.", "Within 0.3 eV of their top, the valence bands have maxima at Γ (one valley) and at Γ (one valley, 0.14 eV lower).", "The undoped crystal's own electrons and holes change the coefficient by 10 μV/K or more up to 10¹⁸ per cm³ at 300 K, up to 10¹⁹ at 600 K and up to 10²⁰ at 900 K, and the second set's often at heavier doping and lower temperature too. Those values hang on the gap, and on giving electrons and holes the same relaxation time.", "The remaining notes are on the crystal's structure and ground state.", "Another structure of this formula, in space group Pnma, lies 7 meV per atom below the crystal.", "In r²SCAN, a gap as narrow as this crystal's is often half the real one, or less."]}, "run_times": {"this_property": ["r²SCAN+SOC single point with band energies, 4 runs (6 atoms, 192 k-points): from 12 s (bands at 50 k-points) to 16 s (bands at 101 k-points) on 16 vCPUs (AMD EPYC), summing to 60 s.", "r²SCAN+SOC single point with band energies, 2 runs (6 atoms, 192 k-points): 15 s (bands at 4 k-points) and 18 s (bands at 12 k-points) on 4 vCPUs (AMD EPYC).", "Gaussian-process model of a hybrid's correction to the bands, 4 runs: 1 s each on 4 vCPUs (AMD EPYC), summing to 4 s.", "HSE06+SOC single point with band energies, 3 runs (6 atoms, 75 k-points, light settings): from 65 s to 73 s (both of those: bands at 12 k-points) on 16 vCPUs (AMD EPYC), summing to 3.5 min.", "BoltzTraP2, band interpolation and Boltzmann transport (6 atoms, 6 bands, 330 irreducible k-points): 12 s on 4 vCPUs (AMD EPYC).", "BoltzTraP2, band interpolation and search for valleys (6 atoms, 6 bands, 330 irreducible k-points): 11 s on 4 vCPUs (AMD EPYC).", "Together these used 76 vCPU-minutes."]}}